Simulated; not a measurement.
{"formula": "La2ZnTiO6", "space_group": "P2_1/c", "property": "dielectric response", "method": {"name": "r²SCAN perturbation theory, at 0 K", "program": "dft", "known_error": "In our tests against measurements, in r²SCAN, electronic permittivities over 5, in transition metals' compounds, were typically 16% too high (12 crystals), and static ones from 20 to 40 were 16% off (20, mostly measured at room temperature)."}, "notes": ["The indices and the reflectance, at normal incidence, hold well below the gap and above the vibrations, and the polarisability is by Clausius and Mossotti's relation. A single permittivity is a mean over directions, and the single index and the reflectance follow from the mean electronic permittivity. The principal indices are listed lowest first, and the birefringence is their spread.", "Tensors have x along a and y in the plane of a and b, and a Born tensor is that of the atom at its site's listed position, with a row for each direction of the field. An element's sites are numbered in the structure's order.", "The listed frequencies are harmonic, at Γ and transverse, with each degenerate set given once. Stability away from Γ wasn't calculated.", "The remaining notes are on the crystal's structure and ground state.", "In a wide-gap oxide of Ti, V, Nb, Ta, Mo or W, the gap in r²SCAN is typically 0 to 15% below the measured edge of absorption, by our tests."], "caution": "Some of these results are doubtful; see the notes after them.", "structure": {"cell": {"a": 5.568, "b": 5.629, "c": 9.651, "beta": 125.17}, "sites": [["La", "4e", 0.2572, 0.0387, 0.7492], ["Zn", "2a", 0, 0, 0], ["Ti", "2d", 0.5, 0, 0.5], ["O", "4e", 0.1773, 0.0205, 0.2588], ["O", "4e", 0.2628, 0.7023, 0.0421], ["O", "4e", 0.3433, 0.2192, 0.0446]], "relaxed_in": "r²SCAN", "starting_structure": "a measured one from the Crystallography Open Database"}, "values": {"static_permittivity": 38.7, "electronic_permittivity": 5.13, "ionic_permittivity": 33.6, "refractive_index": 2.26, "principal_refractive_indices": [2.251, 2.262, 2.281], "birefringence": 0.031, "reflectance_below_the_gap": 0.15, "electronic_polarisability_Å3_per_formula_unit": 17.1, "static_permittivity_tensor": [[38.1, 0, -0.9], [0, 40.1, 0], [-0.9, 0, 38.0]], "electronic_permittivity_tensor": [[5.2, 0, -0.03], [0, 5.11, 0], [-0.03, 0, 5.07]], "born_charges_e": [{"site": "La", "mean": 4.28, "tensor": [[4.47, -0.31, -0.18], [-0.17, 4.24, 0.02], [0.13, 0.19, 4.13]]}, {"site": "Zn", "mean": 2.73, "tensor": [[2.73, -0.13, 0.17], [0.06, 2.73, 0.05], [-0.11, 0.04, 2.72]]}, {"site": "Ti", "mean": 5.44, "tensor": [[5.5, 0.01, 0.17], [-0.33, 5.37, -0.22], [-0.39, 0.02, 5.46]]}, {"site": "O1", "mean": -2.8, "tensor": [[-2.69, -0.23, -0.44], [-0.22, -2.25, 0.16], [-0.43, 0.17, -3.46]]}, {"site": "O2", "mean": -2.77, "tensor": [[-3.23, 0.5, 0.22], [0.5, -2.72, -0.14], [0.28, -0.03, -2.37]]}, {"site": "O3", "mean": -2.8, "tensor": [[-2.67, -0.53, 0.23], [-0.54, -3.32, 0.41], [0.27, 0.4, -2.39]]}], "infrared_active_frequencies_cm-1": [83, 97, 99, 142, 146, 152, 153, 157, 160, 190, 191, 197, 213, 227, 228, 271, 277, 284, 304, 322, 342, 355, 357, 361, 411, 440, 452, 484, 499, 507, 512, 531, 553], "permittivity_that_each_adds": [0.0, 0.4, 0.15, 0.34, 0.41, 4.96, 1.24, 2.15, 2.36, 6.0, 6.19, 3.29, 0.06, 0.48, 0.0, 0.69, 0.08, 0.01, 0.19, 0.03, 0.87, 0.94, 1.07, 0.91, 0.12, 0.0, 0.04, 0.0, 0.2, 0.03, 0.24, 0.16, 0.0], "other_optical_frequencies_cm-1": [91, 103, 126, 135, 142, 156, 169, 184, 186, 252, 289, 306, 345, 373, 419, 421, 427, 434, 439, 448, 503, 611, 678, 700], "highest_polar_longitudinal_frequency_cm-1": 660}, "measured": ["Measured: static permittivity 34 (polycrystal, 96% dense, microwave resonance at 4.25 GHz)."], "ground_state": {"method": "r²SCAN", "program": "dft", "energy_above_hull_meV_per_atom": 0, "magnetic_order": "none"}, "notes_on_the_results": {"notes": ["The k-mesh may be coarse for the vibrations. It wasn't refined further, since a small error in their forces would change the static permittivity by under 4%.", "Of the 33.6 that the ions add to the mean permittivity, 6.19 comes from the vibration at 191 cm⁻¹ (kinetic energy 51% O and 47% Zn), 6.00 from that at 190 cm⁻¹ (49% Zn and 46% O) and 4.96 from that at 152 cm⁻¹ (51% O, 28% La and 13% Zn). The lowest vibration that adds 0.1 or more is at 97 cm⁻¹ (83% La), and adds 0.40. The polar vibrations' mean frequency, weighted by what each adds and taken over inverse squares, is 182 cm⁻¹.", "The lowest optical vibration's kinetic energy is 91% La, and the highest one's 100% O.", "The structure's symmetry forbids piezoelectricity."]}, "run_times": {"this_property": ["r²SCAN DFPT Γ-point phonons, permittivity and Born charges with their ground state (20 atoms, 36 k-points, further k-points of its own for the field's response): 48 s on 16 vCPUs (AMD EPYC)."]}}